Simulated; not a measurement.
{"formula": "CuSi", "space_group": "Pnma", "property": "plasma frequency and Fermi velocity", "method": {"name": "r²SCAN", "program": "The DFT code and BoltzTraP2 26.3.1", "known_error": "In our tests on 28 metals, its plasma frequencies missed the measured ones by 13% in the median and were mostly too high, most of all in the magnets Fe and FeSn, at 1.7 and 2.6 times the measured."}, "notes": ["BoltzTraP2 interpolated the bands from 15960 irreducible k-points. The sums over the Fermi surface are at 300 K, without spin–orbit coupling. The plasma frequency is Drude's, unscreened. All electrons are taken to have one mean free path λ, which isn't calculated. Correlations that make electrons heavier are left out."], "values": {"plasma_frequency_eV": 3.05, "rms_fermi_velocity_1e5_m_per_s": 6.1, "resistivity_times_mean_free_path_1e-16_ohm_m2": 36.0, "lowest_plasma_frequency_eV": 2.16, "highest_plasma_frequency_eV": 4.11, "resistivity_times_mean_free_path_along_best_axis_1e-16_ohm_m2": 21.5, "resistivity_times_mean_free_path_along_worst_axis_1e-16_ohm_m2": 62.5}, "structure": {"cell": {"a": 8.791, "b": 4.21, "c": 5.857}, "sites": [["Cu", "4c", 0.0196, 0.25, 0.1354], ["Cu", "4c", 0.0575, 0.25, 0.609], ["Si", "4c", 0.3049, 0.25, 0.072], ["Si", "4c", 0.3279, 0.25, 0.667]], "relaxed_in": "r²SCAN", "starting_structure": "a calculated one from the Alexandria database"}, "ground_state": {"method": "r²SCAN", "program": "dft", "energy_above_hull_meV_per_atom": 127, "magnetic_order": "none"}, "notes_on_the_results": {"notes": ["The plasma frequency is 4.11 eV along b, 2.51 along a and 2.16 along c, with a root mean square of 3.05. On their own k-mesh, these sums have 0.13 states per eV and atom at the Fermi level.", "The resistivity times λ is 21.5 × 10⁻¹⁶ Ω m² along b, 48.1 along a and 62.5 along c, with a harmonic mean of 36.0."]}, "run_times": {"this_property": ["r²SCAN single point with band energies, 46 runs (16 atoms, 210 k-points): from 14 s (bands at 72 k-points) to 1.8 min (bands at 760 k-points) on 16 vCPUs, summing to 27 min.", "BoltzTraP2, band interpolation and Boltzmann transport, 5 runs (16 atoms, 8 bands): from 3 s (72 irreducible k-points) to 46 s (2,856 irreducible k-points) on 4 vCPUs (AMD EPYC), summing to 69 s.", "BoltzTraP2, band interpolation and Boltzmann transport, 2 runs (16 atoms, 8 bands): 3.2 min (7,744 irreducible k-points) and 18 min (15,960 irreducible k-points) on 32 vCPUs.", "Together these used 18 vCPU-hours."]}}